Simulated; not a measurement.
{"formula": "Sr2Nb2O7", "space_group": "Cmc2_1", "property": "refractive index and optical absorption", "method": {"name": "r²SCAN by independent particles, moved to HSE06's gap, without excitons, local fields, phonons or spin–orbit coupling", "program": "dft", "known_error": "In our tests on 54 crystals with direct gaps over 1.2 eV, it missed the refractive index measured below the gap by 3% on average, while Abbe numbers were about a quarter too high, and absorption near the edge was often only half the measured."}, "notes": ["The onsets share the error of HSE06's gap. In our tests on 35 oxides of early transition metals to which it gave over 4 eV, HSE06's gap was always wider than the measured one, mostly an edge of absorption, by 1.0 eV on average.", "The remaining notes are on the crystal's structure and ground state.", "In a wide-gap oxide of Ti, V, Nb, Ta, Mo or W, the gap in r²SCAN is typically 0 to 15% below the measured edge of absorption, by our tests."], "structure": {"cell": {"a": 3.961, "b": 26.88, "c": 5.736}, "sites": [["Sr", "4a", 0, 0.0515, 0], ["Sr", "4a", 0, 0.2078, 0.4339], ["Nb", "4a", 0, 0.3383, 0.4677], ["Nb", "4a", 0, 0.4419, 0.9989], ["O", "4a", 0, 0.0486, 0.5265], ["O", "4a", 0, 0.1508, 0.0029], ["O", "4a", 0, 0.2855, 0.6798], ["O", "4a", 0, 0.3001, 0.2056], ["O", "4a", 0, 0.3895, 0.7947], ["O", "4a", 0, 0.4073, 0.3027], ["O", "4a", 0, 0.4924, 0.752]], "relaxed_in": "r²SCAN", "starting_structure": "a measured one from the Crystallography Open Database"}, "values": {"refractive_index_at_long_wavelengths": 2.06, "electronic_permittivity": 4.24, "refractive_index_at_589_nm": 2.11, "refractive_index_at_589_nm_by_polarisation": {"along a": 2.11, "along b": 2.09, "along c": 2.14}, "birefringence_at_long_wavelengths": 0.042, "birefringence_at_589_nm": 0.045, "abbe_number": 28, "onset_of_direct_absorption_at_1_per_μm_eV": 4.79, "onset_above_band_gap_eV": 0.59, "onset_of_direct_absorption_at_10_per_μm_eV": 5.08, "direct_absorption_at_589_nm_per_μm": 0, "efficiency_of_an_ideal_solar_cell_0.5_μm_thick_by_direct_absorption_percent": 0.0}, "measured": ["The measured optical gap is 3.87 eV, at an unstated temperature, by diffuse reflectance, on a powder, taken here to be of the form with space group Cmc2_1 (Kodera et al., Scientific Reports, 2018).", "A measured optical gap includes the effect of vibrations, which usually narrow it, by as much as 1 eV in the widest gaps. The exciton's binding lowers it too, and only some calculations include that. It can lie above a calculated one where the gap is indirect or forbidden, or where it is read from a Tauc plot, which depends on the kind of transition that is assumed.", "Measured: refractive index 2.06 (at 589 nm, least principal value).", "Measured: refractive index 2.17 (at 589 nm, greatest principal value).", "Measured: refractive index 2.16 (at 589 nm, middle principal value)."], "ground_state": {"method": "r²SCAN", "program": "dft", "energy_above_hull_meV_per_atom": 0, "magnetic_order": "none"}, "notes_on_the_results": {"notes": ["Every transition is moved up by 1.01 eV, which makes the least direct gap 4.40 eV, as in HSE06. The band gap in HSE06 is 4.20 eV, and without phonons nothing is absorbed between the two.", "The transition across r²SCAN's least direct gap, at Γ, is weak: its Kane energy 2|p|²/m is 0.03 eV, as a mean over polarisations (0.09 along a, 0.00 along b and 0.00 along c). The first transition at that point whose mean Kane energy is 1 eV or more lies 0.92 eV higher.", "Direct absorption that is under 1 per μm, but can still matter in a thick piece, begins at the least direct gap of 4.40 eV.", "Some polarisation reaches 1 per μm at 4.65 eV, and at 4.96 eV all of them do, a spread of 0.31 eV. By axis, it is first reached at 4.65 eV along a, 4.96 eV along b and 4.79 eV along c.", "Up to 11 eV, the mean ε₂, smoothed, has peaks of 7.9 at 6.7 eV and 4.7 at 9.9 eV."]}, "run_times": {"this_property": ["HSE06 single point with band energies (22 atoms, 36 k-points, bands at 1 k-point): 80 s on 16 vCPUs (AMD EPYC).", "r²SCAN single point with independent-particle optics, 2 runs (22 atoms, 80 k-points): 82 s (1 k-point for the optics, 75 empty bands) and 24 min (106 empty bands) on 4 vCPUs.", "Together these used 2.0 vCPU-hours."]}}